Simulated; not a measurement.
{"series": "The residual resistivity of metals with Ga on sites of the host, about 3 for each 100 of all the crystal's sites", "what_changes": "the host", "about": "These values are gathered from the members' own records, and the series may have further members that aren't given here. A pair of members is compared in the methods that have both. The methods disagree on it if two put it in opposite orders, each by more than any stated margin, and it's otherwise too close to tell if one is within that margin. Signs are counted likewise. A percentage is null where the mean size is within the margin. Agreement between methods doesn't show that they're right.", "quantities": [{"quantity": "the residual resistivity, in µΩ·cm", "methods_and_checks": ["The Kubo–Greenwood formula on plane-wave DFT in VASP, with our own extrapolation from an added scattering rate η to none, in three random supercells of about 200 sites, with their atoms at rest after relaxations by a learned potential and then PBEsol. The cells' scatter leaves a value unsure by several per cent or more, in all the methods alike, so close members' order is unsure. We didn't calculate whether a crystal would hold so much disorder. We compared about 680 of our results with about 3 defects for each 100 sites, in PBEsol, with the dilute limit by another method and program, which they needn't match exactly. In hosts with ample carriers, about 530 defects with no spin gave a median of 0.99 times that limit, with four fifths between 0.78 and 1.22 times, and all between 0.3 and 2.5. Another 70 weak scatterers, whose limit is under 5 µΩ·cm, gave 0.8 to 2.3 times, and 34 that were run with spin 0.2 to 1.9. In semimetals and other hosts with few carriers, 46 gave 0.1 to 3.3 times. That leaves out the cases that we call unresolved and ten whose guests lay in another place, and no larger amount was compared. The functionals share these errors, so their spread is no bound on them. This method narrowly passed its lab check on crystals. r²SCAN (or PBEsol, for three with moments) was off by a factor of 1.32 on average, where our limit for passing is 1.35, against the measured residual resistivities of 21 crystals with 2 to 26% of vacancies or solutes. It gave 0.6 to 1.3 times the measured value, but 3.5 times for one nitride whose perfect crystal is unstable. It put in the right order all ten pairs that differ only in amount, and whose measured values differ by over 20%. None had interstitials or exchanged atoms, and none was of NiAl, TiN, Ru, Mo, Rh or Ir."], "members": [{"member": "Cu (fcc), with 2.9 for each 100 of all its sites", "r²SCAN": 3.0, "PBEsol": 2.9, "LDA": 2.9}, {"member": "Ir (fcc), with 2.9 for each 100 of all its sites", "r²SCAN": 11.2, "PBEsol": 11.5, "LDA": 11.4}, {"member": "Mo (bcc), with 3.0 for each 100 of all its sites", "r²SCAN": 20.0, "PBEsol": 19.4, "LDA": 19.2}, {"member": "Rh (fcc), with 2.9 for each 100 of all its sites", "r²SCAN": 9.4, "PBEsol": 9.7, "LDA": 9.7}, {"member": "Ru (hcp), with 3.1 for each 100 of all its sites", "r²SCAN": 20.4, "PBEsol": 20.7, "LDA": 20.2}, {"member": "Ta (bcc), with 3.0 for each 100 of all its sites", "r²SCAN": 16.5, "PBEsol": 16.4, "LDA": 16.4}, {"member": "W (bcc), with 3.0 for each 100 of all its sites", "note": "Spin–orbit coupling, which these values lack, raised the resistivity of a lone defect of their sort by 44% in our other runs.", "r²SCAN": 27.9, "PBEsol": 24.3, "LDA": 23.6}], "agreement": {"margin": 2.0, "all methods": {"on_each_member's_sign": {"agree": 7, "disagree": 0}, "on_each_pair's_order": {"agree": 19, "disagree": 0, "too_close_to_tell": 2}}, "PBEsol against r²SCAN": {"on_each_member's_sign": {"agree": 7, "disagree": 0}, "on_each_pair's_order": {"agree": 19, "disagree": 0, "too_close_to_tell": 2}, "mean_difference": -0.5, "mean_absolute_difference_as_percent_of_the_mean_size": 4.9, "mean_absolute_difference_in_changes_between_members_as_percent_of_their_mean_size": 13.2}, "LDA against r²SCAN": {"on_each_member's_sign": {"agree": 7, "disagree": 0}, "on_each_pair's_order": {"agree": 19, "disagree": 0, "too_close_to_tell": 2}, "mean_difference": -0.714, "mean_absolute_difference_as_percent_of_the_mean_size": 5.5, "mean_absolute_difference_in_changes_between_members_as_percent_of_their_mean_size": 15.1}}}]}